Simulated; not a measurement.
{"formula": "SnHPO4", "space_group": "P2_1/c", "property": "spin–orbit splittings at the band edges", "method": {"name": "r²SCAN with spin–orbit coupling", "program": "dft", "known_error": "In our tests on 11 semiconductors with no atom heavier than tellurium, r²SCAN's split-off energies were typically 5% under the measured ones (in Carrier and Wei, arXiv:cond-mat/0403409), while its gaps are usually too narrow, and its spin splittings have had only one test against measurement (Sakano et al., arXiv:1205.3005)."}, "notes": ["The bands, and so the gap, were made self-consistent with spin–orbit coupling, with no atom moved.", "The crystal has an inversion, which with time reversal keeps every level twofold, so no band's spins are split.", "Coordinates of k are in the reciprocal axes of the conventional cell.", "The remaining notes are on the crystal's structure and ground state.", "The gap in r²SCAN+rVV10 is typically 20 to 30% too narrow, by our tests."], "structure": {"cell": {"a": 4.595, "b": 13.431, "c": 5.753, "beta": 98.37}, "sites": [["Sn", "4e", 0.0609, 0.1552, 0.119], ["H", "4e", 0.4118, 0.0131, 0.7093], ["P", "4e", 0.4184, 0.6506, 0.9251], ["O", "4e", 0.186, 0.7183, 0.7864], ["O", "4e", 0.3127, 0.2135, 0.4658], ["O", "4e", 0.3039, 0.59, 0.1151], ["O", "4e", 0.4878, 0.0805, 0.7699]], "relaxed_in": "r²SCAN+rVV10", "starting_structure": "a measured one from the Crystallography Open Database"}, "values": {"r²SCAN_gap_without_the_coupling_eV": 3.76, "r²SCAN_gap_with_the_coupling_eV": 3.74, "valence_top_at": "zone-boundary point k = (0.5, 0, 0)", "conduction_bottom_at": "zone-boundary point k = (0.5, 0, 0)", "valence_spin_splitting_meV": 0, "valence_spin_splitting_coefficient_α_eV_Å": 0, "conduction_spin_splitting_meV": 0, "conduction_spin_splitting_coefficient_α_eV_Å": 0}, "ground_state": {"method": "r²SCAN+rVV10", "program": "dft", "energy_above_hull_meV_per_atom": 0, "magnetic_order": "none"}, "notes_on_the_results": {"notes": ["Without the coupling, neither edge is a threefold level that lies clear of the other bands, so no split-off energy is given."]}, "run_times": {"this_property": ["r²SCAN single point (28 atoms, 30 k-points): 19 s on 4 vCPUs (AMD EPYC).", "r²SCAN single point (28 atoms, 112 k-points): 16 s on 16 vCPUs (AMD EPYC).", "r²SCAN single point with band energies, 2 runs (28 atoms, 30 k-points): 16 s (bands at 72 k-points) and 17 s (bands at 17 k-points) on 16 vCPUs.", "r²SCAN+SOC single point with band energies (28 atoms, 30 k-points, with a search for the band edges over many further k-points): 30 s on 16 vCPUs (AMD EPYC).", "Together these used 22 vCPU-minutes."]}}